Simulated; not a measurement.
{"formula": "C8H7N5O2", "space_group": "P-1", "property": "band gap under pressure", "method": {"name": "r²SCAN+rVV10, from cells of slightly less and more volume with the shape and atoms relaxed, at 0 K", "program": "dft", "known_error": "In our tests of r²SCAN on nine mostly stiff crystals without moments, the gap's dE/d ln V was on average 1.0 eV from the measured one and its dE/dP 7 meV per GPa, though a soft crystal's error per GPa can be many times that."}, "notes": ["Its molecules, chains or layers are only weakly bound to one another, so the modulus, and any slope per GPa, is rough.", "The remaining notes are on the crystal's structure and ground state.", "In a crystal of molecules, the gap in r²SCAN+rVV10 was typically 35 to 45% narrower than by G₀W₀ in our tests."], "structure": {"cell": {"a": 6.863, "b": 6.977, "c": 10.273, "alpha": 77.51, "beta": 73.2, "gamma": 68.79}, "sites": [["C", "2i", 0.0964, 0.2059, 0.1796], ["C", "2i", 0.1989, 0.6774, 0.4945], ["C", "2i", 0.1928, 0.0814, 0.0667], ["C", "2i", 0.2074, 0.8723, 0.0875], ["C", "2i", 0.2695, 0.1737, 0.9359], ["C", "2i", 0.2984, 0.7564, 0.9789], ["C", "2i", 0.3609, 0.0591, 0.8267], ["C", "2i", 0.3746, 0.8513, 0.8503], ["H", "2i", 0.1155, 0.8008, 0.4254], ["H", "2i", 0.1466, 0.7998, 0.1879], ["H", "2i", 0.2239, 0.5261, 0.4686], ["H", "2i", 0.2553, 0.336, 0.9197], ["H", "2i", 0.3521, 0.6943, 0.4913], ["H", "2i", 0.3077, 0.5955, 0.9946], ["H", "2i", 0.4188, 0.1285, 0.7247], ["O", "2i", 0.4382, 0.1943, 0.3728], ["O", "2i", 0.4553, 0.5543, 0.7538], ["N", "2i", -0.0116, 0.1454, 0.3029], ["N", "2i", -0.0021, 0.4624, 0.2917], ["N", "2i", 0.0681, 0.6915, 0.6328], ["N", "2i", 0.1032, 0.3994, 0.1721], ["N", "2i", 0.4705, 0.7291, 0.7361]], "relaxed_in": "r²SCAN+rVV10", "starting_structure": "a measured one from the Crystallography Open Database"}, "values": {"gap_slope_with_pressure_meV_per_GPa": -133, "gap_slope_with_log_volume_eV": 1.51, "least_direct_gap_slope_with_log_volume_eV": 1.35, "hydrostatic_bulk_modulus_GPa": 11.3}, "ground_state": {"method": "r²SCAN+rVV10", "program": "dft", "energy_above_hull_meV_per_atom": 408, "band_gap_eV": 2.56, "magnetic_order": "none"}, "notes_on_the_results": {"notes": ["With 2% less and more volume (steps of 0.02 in ln V), and the shape and atoms relaxed, the pressure changes by +0.25 and −0.21 GPa, which is a bulk modulus of 11.3 GPa. Each 1% of volume changes a by 0.42%, b by 0.22% and c by 0.38%, and the angles too.", "The r²SCAN+rVV10 gap changes by −31 meV when squeezed and by +30 meV when stretched, so dE/d ln V is 1.51 eV and dE/dP is −133.3 meV per GPa.", "The least direct gap changes by −27 meV when squeezed and by +27 meV when stretched, so its dE/d ln V is 1.35 eV and its dE/dP is −119.2 meV per GPa."]}, "run_times": {"this_property": ["r²SCAN+rVV10 relaxation in a fixed cell, 11 runs (44 atoms, 108 k-points): from 17 s (1 step) to 2.7 min (9 steps) on 16 vCPUs, summing to 16 min.", "r²SCAN+rVV10 single point with band energies, 3 runs (44 atoms, 24 k-points): from 12 s (bands at 45 k-points) to 20 s (bands at 77 k-points) on 16 vCPUs (Intel Xeon), summing to 47 s.", "Together these used 4.4 vCPU-hours."]}}